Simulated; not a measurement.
{"title": "Diffusion of Fe through hexagonal MoC, by C vacancies", "series": ["Fe in conducting carbides, on a non-metal's site", "Guests in hexagonal MoC, on the C site"], "method": "Plane-wave PAW DFT in our DFT code, in a neutral periodic cell of the ideal crystal, of fixed size, at 0 K, with no zero-point energy or spin–orbit coupling. The learned potential PET-OMat-S 1.0 proposed starting structures, and gives none of the values. r²SCAN relaxed them with quicker settings: a 2×2×2 k-mesh, a smearing of 0.2 eV, coarser grids, larger cores for a host's late metals, and plane waves that fade out around 390 eV. r²SCAN's energies are single points at those structures, on a 6×6×6 mesh (interpolated from a coarser one) with that cutoff at 510 eV and a search for lower electronic and magnetic states, and are extrapolated from a smearing of 0.1 eV to none. PBEsol, RPBE and optB86b-vdW gave single points on the coarse mesh, with spin only where r²SCAN has moments and with those structures stretched to each one's own lattice, and take r²SCAN's correction for the mesh.", "search": "The potential found 18 forms and tried 133 paths between them. r²SCAN then made 27 relaxations, screened the saddles that could matter by single points, and made 32 climbing-image elastic bands, from bent starts. No saddle's vibrations were calculated. The search allows one vacancy, within 5.1 Å of the guest, and at most one host atom on a wrong site, so it leaves out clusters of vacancies. This is diffusion through the perfect lattice, while in a real film grain boundaries are often much faster.", "definitions": "The migration barrier is the highest saddle of the lowest path found on which the guest can travel without end, over the defect's lowest form. The pair has to travel as a whole, so the vacancy must also get round the guest, or leave it and come back. A binding energy is positive where the two attract. The activation energies are the highest saddle over the lone guest on its site, with and without the cost of making the vacancy, and hold at low temperature while few guests are paired. But where a vacancy costs less than the binding energy, most guests on these sites are paired in equilibrium, so the one with equilibrium vacancies counts from the pair, and equals the migration barrier. Clusters aren't allowed for. A guest that prefers another sort of site has to pay that difference too. A removed host atom goes to a reservoir at either of two limits. Each is where the host meets that pure element (body-centred cubic Mo; diamond) or, if that comes first, where the other element's vacancies cost nothing. Each method has its own limits, which are named as in r²SCAN. These are outer bounds, which ignore antisites, the host's other compounds and any that the guest would form. A relaxation volume is by how much the defect would swell the crystal at a fixed shape (which the bulk modulus also assumes), and directions are on the conventional cell's three axes.", "known_errors": "Against measurements, the main method's activation energies with equilibrium vacancies, taken at a pure element's chemical potential or midway between the two and not at these records' narrower limits, were 51% off on average (2.25 eV, and at worst 101% too high, for Mo in MoSi₂) for 10 cases in TiC, ZrC, NbC, NiAl, MoSi₂, TiSi₂, CoSi₂ and TiN, and 9 were too high. That misses our mark for the values. The other functionals erred alike. The cell's size and the search's limits explain a part. The rest, which wasn't tested, is probably that real samples are off stoichiometry, and diffuse by clusters of defects or along boundaries. So diffusion in a real film may be many decades faster. The barrier wasn't checked apart from the other terms. In tests, a final mesh 1.6 times as dense moved 9 barriers by 0.01 eV on average (0.4% of their size, and 0.03 eV at most), and 21 vacancies' formation energies by 0.03 eV on average (1.4% of their size, and 0.13 eV at most). Cells of twice the size moved 14 barriers by 0.09 eV on average (3.0% of their size, and 0.39 eV at most), and 12 vacancies' formation energies by 0.07 eV on average (2.3% of their size, and 0.29 eV at most). VASP in our DFT code's place moved 7 barriers by 0.01 eV on average (0.3% of their size, and 0.02 eV at most), and 4 vacancies' formation energies by 0.01 eV on average (0.3% of their size, and 0.02 eV at most). The search can miss a lower path or form. Of 53 routes that a test searched again, twice as hard and with other potentials, 4 ended with a saddle or a resting form over 0.1 eV lower, and 2 with one that much higher, by up to 23% of the barrier. Binding energies are less sure in proportion. The denser mesh moved 7 of them by 0.03 eV on average (9% of their size, and 0.06 eV at most), and the larger cells moved 10 by 0.04 eV (10%, and 0.14 eV at most).", "doubts": ["Some of these results are doubtful; see the notes after them."], "host": {"name": "hexagonal MoC", "structure": "WC type", "space_group": "P-6m2 (187)", "r²SCAN lattice constants, Å": [2.912, 2.912, 2.817], "r²SCAN bulk modulus, GPa": 365, "supercell": "128 sites, at least 11.27 Å from their images", "formation energy, eV per atom": {"r²SCAN": -0.21, "PBEsol": -0.22, "RPBE": -0.18, "optB86b-vdW": -0.22}, "r²SCAN mean Bader charges, e": {"Mo": 1.34, "C": -1.34}, "r²SCAN chemical potentials, in eV from the pure elements'": {"Mo-rich": {"Mo": 0.0, "C": -0.43}, "C-rich": {"Mo": -0.43, "C": 0.0}}}, "values": {"migration barrier, eV": {"r²SCAN": 2.63, "PBEsol": 2.62, "RPBE": 2.42, "optB86b-vdW": 2.57}, "vacancy's formation energy, eV": {"against pure C": {"r²SCAN": 2.1, "PBEsol": 2.12, "RPBE": 1.87, "optB86b-vdW": 2.12}, "Mo-rich": {"r²SCAN": 1.68, "PBEsol": 1.67, "RPBE": 1.5, "optB86b-vdW": 1.67}, "C-rich": {"r²SCAN": 2.1, "PBEsol": 2.12, "RPBE": 1.87, "optB86b-vdW": 2.12}}, "activation energy with equilibrium vacancies, eV": {"Mo-rich": {"r²SCAN": 4.03, "PBEsol": 3.97, "RPBE": 3.61, "optB86b-vdW": 3.89}, "C-rich": {"r²SCAN": 4.46, "PBEsol": 4.42, "RPBE": 3.98, "optB86b-vdW": 4.34}}, "binding energy of the lowest pair, eV": {"r²SCAN": 0.27, "PBEsol": 0.32, "RPBE": 0.31, "optB86b-vdW": 0.35}, "activation energy at a fixed concentration of vacancies, eV": {"r²SCAN": 2.35, "PBEsol": 2.3, "RPBE": 2.11, "optB86b-vdW": 2.22}, "the path's highest hop that moves the guest": {"in which": "an atom of C moves 2.83 Å", "its top over the lowest pair, eV": {"r²SCAN": 2.63, "PBEsol": 2.46, "RPBE": 2.36, "optB86b-vdW": 2.49}}, "directions": "That barrier is for travel within the (0 0 1) plane or any equivalent. A vacancy that goes further than 5.1 Å from the guest wasn't tried, and might open more directions at that barrier.", "migration barrier in all three dimensions (an upper bound), eV": {"r²SCAN": 4.37, "PBEsol": 4.54, "RPBE": 4.12, "optB86b-vdW": 4.43}, "agreement": "r²SCAN, PBEsol, RPBE and optB86b-vdW put the migration barrier from 2.42 to 2.63 eV, a spread of 8% of r²SCAN's value."}, "rates": {"about": "Each is log₁₀ of a rate in s⁻¹, as ν exp(−E/kT) with that functional's energy. ν is 11 THz, the frequency in a sine-shaped well of the limiting hop's r²SCAN height, length and mass. That leaves out the entropy and the number of equivalent hops, which can add two or more decades, and an error of 0.1 eV is 0.75 decades at 400 °C.", "one pair's passages over the highest saddle": {"100 °C": {"r²SCAN": -22.4, "PBEsol": -22.3, "RPBE": -19.6, "optB86b-vdW": -21.6}, "400 °C": {"r²SCAN": -6.6, "PBEsol": -6.6, "RPBE": -5.1, "optB86b-vdW": -6.2}, "800 °C": {"r²SCAN": 0.7, "PBEsol": 0.7, "RPBE": 1.7, "optB86b-vdW": 1.0}}}, "the lowest form, in r²SCAN": {"form": "The guest lies off the sites, 1.09 Å from the nearest. Empty sites: C (1.1 Å from the guest), C (2.0 Å from the guest).", "guest's nearest atoms' distances, Å": {"C": [2.05], "Mo": [2.17, 2.17, 2.25, 2.25]}, "guest's Bader charge, e": -0.56, "guest's Bader volume, Å³": 12.1, "guest's moment, μB": 0.0, "relaxation volume, Å³": 7.8, "atoms around the guest (x y z from it, Å)": "C -1.47 1.43 0.00; Mo 1.51 -0.28 -1.52; Mo 1.51 -0.28 1.52; Mo -1.66 -0.25 -1.51; Mo -1.66 -0.25 1.51; Mo -0.08 2.30 1.44; Mo -0.08 2.30 -1.44; C -0.07 -1.10 2.83; C -0.07 -1.10 -2.83; C 2.85 -1.08 0.00; Mo -0.06 -2.74 -1.43; Mo -0.06 -2.74 1.43; C -3.01 -1.08 0.00; C 1.40 1.44 -2.81; C 1.40 1.44 2.81"}, "the highest saddle, in r²SCAN": {"on a hop in which": "an atom of C moves 2.83 Å", "that atom's nearest atoms' distances, Å": {"C": [1.95], "Mo": [2.07, 2.07, 2.13, 2.13, 2.53, 2.53]}, "guest's nearest atoms' distances, Å": {"C": [2.09], "Mo": [2.22, 2.22, 2.23, 2.23]}, "guest's Bader charge, e": -0.42, "guest's Bader volume, Å³": 11.7, "guest's moment, μB": 0.99, "relaxation volume, Å³": 9.7, "atoms around the guest (x y z from it, Å)": "C -2.03 0.52 0.00; Mo 0.98 -1.28 -1.53; Mo 0.98 -1.28 1.53; Mo -0.66 1.51 -1.51; Mo -0.66 1.51 1.51; Mo -2.06 -1.13 -1.42; Mo -2.06 -1.13 1.42; C 0.53 -2.70 0.00; C 0.87 0.55 -2.83; C 0.87 0.55 2.83; Mo 2.30 1.35 -1.42; Mo 2.30 1.35 1.42; C 2.37 -2.04 0.00; C -0.61 3.09 0.00"}, "path": {"about": "Energies here are r²SCAN's with the quicker settings, over form A, which is the lowest with the final ones. These hops can be repeated without end, and each round advances the guest by 2.91 Å along [1 0 0] on average.", "forms": {"A": {"energy, eV": 0.0, "form": "The guest lies off the sites, 1.09 Å from the nearest. Empty sites: C (1.1 Å from the guest), C (2.0 Å from the guest)."}, "B": {"energy, eV": 0.27, "form": "The guest lies off the sites, 1.1 Å from the nearest. Empty sites: C (1.1 Å from the guest), C (4.6 Å from the guest)."}, "C": {"energy, eV": 0.97, "form": "The guest is on a site of C, 0.43 Å from its centre. Empty site: C (5.0 Å from the guest)."}, "D": {"energy, eV": 0.16, "form": "The guest lies off the sites, 1.04 Å from the nearest. Empty sites: C (1.0 Å from the guest), C (3.0 Å from the guest)."}, "E": {"energy, eV": 1.84, "form": "The guest lies off the sites, 0.92 Å from the nearest. Empty or shared sites: C (0.9 Å from the guest), C (2.9 Å from the guest), C (3.7 Å from the guest). An atom of C (2.2 Å from the guest) lies off the sites, 2.15 Å from an atom of Mo."}}, "hops": [{"from": "A", "to": "B", "in which": "an atom of C moves 2.83 Å", "top, eV": 2.59}, {"from": "B", "to": "C", "in which": "the guest moves 1.16 Å", "top, eV": 1.16}, {"from": "C", "to": "B", "in which": "the guest moves 1.16 Å", "top, eV": 1.16}, {"from": "B", "to": "A", "in which": "an atom of C moves 2.83 Å", "top, eV": 2.59}, {"from": "A", "to": "D", "in which": "the guest moves 1.77 Å", "top, eV": 0.94}, {"from": "D", "to": "E", "in which": "the guest moves 1.78 Å and an atom of C moves 1.63 Å", "top, eV": 2.44}, {"from": "E", "to": "D", "in which": "an atom of C moves 1.54 Å", "top, eV": 1.9}, {"from": "D", "to": "A", "in which": "the guest moves 1.77 Å", "top, eV": 0.94}]}, "notes_on_the_results": {"doubts": ["The search stopped with hops still untried that might give a lower path."]}, "run_times": ["r²SCAN relaxation of the perfect supercell, in our DFT code (128 atoms): 54 s on 16 vCPUs (AMD EPYC).", "r²SCAN single points at the full cutoff, on the fine mesh with a search for lower electronic states, and on the coarse mesh, in our DFT code, 2 runs (127 to 128 atoms): 679 to 853 s each on 16 vCPUs (AMD EPYC).", "single points in PBEsol, RPBE, optB86b-vdW, in our DFT code, 2 runs (127 to 128 atoms): 182 to 249 s each on 8 vCPUs (AMD EPYC).", "relaxations of a reference crystal or molecule in each functional, in our DFT code, 8 runs (1 to 8 atoms): 5 to 45 s each on 8 vCPUs (AMD EPYC).", "a search for forms and paths with the learned potential PET-OMat-S 1.0, which only proposes structures (127 atoms): 1,026 s on 8 vCPUs (Intel Xeon).", "a stretch of the search for the lowest path, which is many r²SCAN relaxations and elastic bands, in our DFT code (127 atoms): 2,416 s on one H100.", "r²SCAN single points at the full cutoff, on the fine mesh with a search for lower electronic states, and on the coarse mesh, in our DFT code, 5 runs (127 to 128 atoms): 31 to 44 s each on one H100.", "single points in PBEsol, RPBE, optB86b-vdW, in our DFT code, 2 runs (127 to 128 atoms): 12 to 74 s each on one H100.", "a search for single sites' forms with the learned potential PET-OMat-S 1.0, which only proposes structures, 2 runs (127 to 128 atoms): 133 to 516 s each on 4 vCPUs (AMD EPYC).", "r²SCAN relaxations of one site, in our DFT code, 2 runs (127 to 128 atoms): 56 to 1,070 s each on 8 vCPUs (AMD EPYC, AMD EPYC 9755)."]}